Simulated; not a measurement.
{"formula": "Cs2Li2BaBr6", "space_group": "C2/m", "property": "relaxed structure and formation energy", "method": {"name": "r²SCAN+rVV10", "program": "dft"}, "notes": ["The hull is built from a list of measured and predicted phases of these elements, in the same method. Most of those were relaxed by a learned potential and then loosely by DFT, which in a few left the potential's cell as it was.", "A label such as Br1 counts that element's sites, in the structure's order.", "The formation energy is relative to bcc Cs, bcc Li, bcc Ba and solid Br₂.", "Our list of phases has no other structure of this formula, so none was compared.", "The gap of a halide in r²SCAN+rVV10 is typically 25 to 35% too narrow, by our tests."], "structure": {"cell": {"a": 13.78, "b": 7.979, "c": 8.596, "beta": 116.14}, "sites": [["Cs", "4i", 0.2148, 0, 0.686], ["Li", "4i", 0.4452, 0, 0.2713], ["Ba", "2a", 0, 0, 0], ["Br", "4i", 0.2529, 0, 0.1317], ["Br", "8j", 0.0531, 0.253, 0.3136]], "relaxed_in": "r²SCAN+rVV10", "before_relaxation": {"source": "a calculated one from the Alexandria database", "space_group": "C2/m", "cell": {"a": 13.78, "b": 8.293, "c": 9.127, "beta": 115.95}, "sites": [["Cs", "4i", 0.2051, 0, 0.666], ["Li", "4i", 0.4485, 0, 0.242], ["Ba", "2a", 0, 0, 0], ["Br", "4i", 0.2533, 0, 0.0923], ["Br", "8j", 0.0541, 0.2515, 0.299]]}}, "values": {"formation_energy_eV_per_atom": -1.992, "energy_above_hull_meV_per_atom": 88, "cohesive_energy_eV_per_atom": 3.44, "band_gap_eV": 4.82, "gap_is_direct": false, "least_direct_gap_eV": 4.84, "density_g_per_cm3": 3.51, "volume_Å3_per_atom": 38.57, "magnetic_order": "none", "dimensions_of_bonding": 3, "is_polar": false, "nearest_neighbours_Å": {"Li–Br": 2.38, "Ba–Br": 3.15, "Cs–Br": 3.61}, "neighbours": {"Cs": "9 Br (5 at 3.61 to 3.76 and 4 at 4.21 to 4.24 Å) [1 more Br at 5.02 Å]", "Li": "3 Br (1 at 2.38 and 2 at 2.40 Å) [LiBr₃ trigonal plane]", "Ba": "6 Br (2 at 3.15 and 4 at 3.18 Å) [BaBr₆ octahedron, angles 79 to 101°]", "Br1": "1 Li at 2.38 Å, 1 Ba at 3.15 Å and 3 Cs (1 at 3.63 and 2 at 4.24 Å)", "Br2": "1 Li at 2.40 Å, 1 Ba at 3.18 Å and 3 Cs (1 at 3.61, 1 at 3.76 and 1 at 4.21 Å)"}, "shortest_distances_of_other_pairs_Å": {"Li–Li": 3.54}, "lowest_mixture_of_other_formulas": [{"formula": "Cs3Li2Br5", "space_group": "Imm2", "share_of_atoms": 0.455, "formation_energy_eV_per_atom": -1.931, "structure_is_from": "the Materials Project"}, {"formula": "CsBa2Br5", "space_group": "P2_1/c", "share_of_atoms": 0.364, "formation_energy_eV_per_atom": -2.438, "structure_is_from": "the Materials Project"}, {"formula": "LiBr", "space_group": "Fm-3m", "share_of_atoms": 0.182, "formation_energy_eV_per_atom": -1.736, "structure_is_from": "the Materials Project"}], "energy_above_that_mixture_meV_per_atom": 88}, "notes_on_the_results": {"notes": ["DFT reaches this structure both by itself and after a learned potential has taken the relaxation's first steps. No distortion of lower symmetry was looked for, except any that an order of spins or orbitals brings, so the crystal may be unstable against one.", "Through its 3 Br, Li shares corners with 3 Ba. Through its 6 Br, Ba shares corners with 6 Li. That count leaves out Cs.", "No moments survive from a start with parallel spins.", "The band gap is indirect, from the zone-boundary point k = (1, 0, 0) to Γ. The least direct gap lies at Γ. Here k is in the reciprocal axes of the conventional cell."], "on_the_method": {"known_error": "On compounds with a large volume per atom in our tests, it missed measured formation enthalpies by 0.06 eV per atom and volumes by 1.7% on average. Its competing phases and elements may have used any of our builds. Put on one zero, their energies agreed within 0.13 meV per atom in nine of ten, but about one magnetic run in fifty ended in another state."}}, "run_times": {"relaxation_and_ground_state": ["The learned potential PET-MAD, first guess at the structure, which DFT may not use (11 atoms): 12 s on 4 vCPUs (AMD EPYC).", "r²SCAN+rVV10 single point, 2 runs (11 atoms, 24 k-points, spin-polarised): 16 to 20 s each on 4 vCPUs (Intel Xeon).", "r²SCAN+rVV10 relaxation, 3 runs (11 atoms): from 10 s (24 k-points, 7 steps) to 14 s (16 k-points, 6 steps) on 16 vCPUs (Intel Xeon), summing to 34 s.", "r²SCAN+rVV10 relaxation (11 atoms, 16 k-points, 2 steps): 35 s on 4 vCPUs (Intel Xeon).", "r²SCAN+rVV10 single point with band energies (11 atoms, 24 k-points, bands at 64 k-points): 14 s on 16 vCPUs (Intel Xeon).", "r²SCAN+rVV10 single point with band energies (11 atoms, 24 k-points, bands at 10 k-points): 13 s on 4 vCPUs (Intel Xeon).", "Together these used 19 vCPU-minutes."]}}